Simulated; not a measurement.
{"formula": "Mn8O13F3", "space_group": "Pm", "property": "Bader charges", "method": {"name": "r²SCAN+U (U = 1.7 eV on Mn), with Bader's analysis of the density", "program": "our DFT code", "known_error": "In our tests on over 100 crystals, our DFT code's and VASP's mean charges of an element differed by 0.01 e in the median, and by about 0.3 e at most, in perchlorates, where our DFT code's match a calculation with all the electrons."}, "notes": ["Sites are numbered by element in the order of the structure's list, and are given only where an element's atoms differ by 0.05 e or more.", "A Bader charge is not an oxidation state: in a salt it's usually smaller, and in an alloy it also counts how the atoms share the space.", "Our own script averages the atoms' charges, and gives any maximum of the density on a bond between two like atoms of a non-metal or metalloid to those atoms.", "The remaining notes are on the crystal's structure and ground state.", "In our tests on oxides, the gap in r²SCAN with a U missed measured ones by 0.5 eV on average, and was about as often too wide as too narrow.", "r²SCAN+U can choose the wrong magnetic order, or give one to a crystal that really has none."], "structure": {"cell": {"a": 4.548, "b": 5.838, "c": 9.088, "beta": 94.36}, "sites": [["Mn", "1a", 0, 0, 0], ["Mn", "1a", 0.0295, 0, 0.4867], ["Mn", "1b", 0.0285, 0.5, 0.9859], ["Mn", "1b", 0.0377, 0.5, 0.4824], ["Mn", "2c", 0.4981, 0.2413, 0.2482], ["Mn", "2c", 0.5665, 0.2512, 0.7209], ["O", "1a", 0.329, 0, 0.3418], ["O", "1a", 0.6787, 0, 0.1548], ["O", "1a", 0.742, 0, 0.631], ["O", "1b", 0.3249, 0.5, 0.3424], ["O", "1b", 0.7415, 0.5, 0.6324], ["O", "2c", 0.2048, 0.2506, 0.0948], ["O", "2c", 0.2291, 0.2512, 0.5843], ["O", "2c", 0.8333, 0.2505, 0.3893], ["O", "2c", 0.8396, 0.2491, 0.8835], ["F", "1a", 0.3685, 0, 0.8198], ["F", "1b", 0.3604, 0.5, 0.8261], ["F", "1b", 0.6824, 0.5, 0.1497]], "relaxed_in": "r²SCAN+U (U = 1.7 eV on Mn)", "starting_structure": "a calculated one from the Materials Project"}, "values": {"mean_charges_e": {"Mn": 2.0, "O": -1.06, "F": -0.73}, "charges_of_unlike_sites_e": {"Mn1": 1.9, "Mn2": 2.03, "Mn3": 1.9, "Mn4": 2.05, "Mn5": 2.05, "Mn6": 2.02, "O1": -1.0, "O2": -1.02, "O3": -0.99, "O4": -1.07, "O5": -1.03, "O6": -1.11, "O7": -1.07, "O8": -1.06, "O9": -1.12}, "mean_basin_volumes_Å3": {"Mn": 7.1, "O": 11.5, "F": 11.4}}, "ground_state": {"method": "r²SCAN+U", "program": "our DFT code", "energy_above_hull_meV_per_atom": 32, "magnetic_order": "antiferromagnetic"}, "run_times": {"this_property": ["Our DFT code, r²SCAN+U single point with Bader charges (48 atoms, 80 k-points, spin-polarised): 3.4 min on 16 vCPUs (AMD EPYC)."]}}